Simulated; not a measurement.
{"material": "amorphous Al₀.₆Ti₀.₄O₁.₇ on GaSb", "family": "amorphous insulators on silicon, germanium and other cubic channels", "design": {"channel": "GaSb", "host": "Al", "guest": "Ti", "share": 0.4, "nitrogen": 0}, "what": "one periodic stack of amorphous Al₀.₆Ti₀.₄O₁.₇ and GaSb(001), with two interfaces", "formula": "Al38Ga48Ti25O119Sb40", "method": "A stack is periodic, with two abrupt interfaces on GaSb(001), and has no native oxide, interlayer, hydrogen or fixed charge. Both of the channel's faces end in Ga. The insulator has just enough extra anions to take the electrons of the faces' cut bonds. The insulator was melted and quenched between the faces by the learned potential PET-MAD, with every mass set to 25 u, under restraints that keep the channel whole, its back bonds free of anions, the anions apart and the film unpolarised. Then r²SCAN relaxed it for up to about eight steps at one k-point, with the channel's inner planes held, and lined up the two sides by the potentials at their atoms. The insulator's edges are medians over 6 cells of the glass alone, which PET-MAD quenched and r²SCAN relaxed. They are from PBE0 with 1/ε∞ of exact exchange, in one snapshot of PET-MAD's zero-point and 300 K vibrations. The channel's edges are HSE06's at r²SCAN's lattice, with the valence edge raised as spin–orbit coupling raises r²SCAN's. The code is our DFT code, but for the channel's lattice and spin–orbit shift and the glass's ε∞, which are VASP's.", "check_against_measurements": {"summary": "This method failed its check, against internal photoemission from one group on 12 channels and photoemission from seven groups on silicon. Between channels, a change in the insulator's conduction edge over the channel's valence edge was 0.68 eV off (root mean square), where 0.5 was allowed and predicting no change gives 0.70. A change of insulator was 0.69 eV off for electrons, against 0.64, and 0.87 for holes, against 0.92. Without silica, both were about twice as far off as predicting no change. Against internal photoemission, the conduction edges of insulators other than silica lay 0.5 eV too low on silicon, on average, and 0.5 eV too high on germanium. Barriers for holes were 0.7 eV too high on average, and Al₂O₃'s and HfO₂'s on silicon 0.9 to 2.3 eV too high. Nine of the alloy channels weren't compared, SiGe among them. The channel's gap, which the barrier for electrons subtracts, is unchecked, as are the density, the permittivity and the bonds.", "properties": {}}, "caveats": ["The potential feels no long-range field, and it sets where the ions near the interface end up, and so the interface's dipole. Melting eight pairs again in r²SCAN moved their mean barriers by up to 0.7 eV, and the standard errors leave that out.", "A stack has a gap if r²SCAN gives it over 0.3 eV at its one k-point. The others are averaged in, and the mean is unsound if they are the majority.", "By our own rule, a cell is partly crystallised if its cations' strongest Bragg peak is over half a perfect crystal's. Glassy ones have 0.15 to 0.4 of it, and some lie between.", "The hybrid's gaps of these glasses can miss those of real films by about 2 eV either way. Silica's is 9.9 eV against a measured 8.9 (Afanas'ev and Stesmans, 2000)."], "against_photoemission": "This very pair wasn't compared. In the check's Al₂O₃ on GaSb, the insulator's conduction edge over the channel's valence edge is within 0.1 eV of one group's measured value, and the barrier for holes is 1.14 eV above what follows from that group's gap of the insulator. This design may miss by another amount.", "this_stack": {"electron_barrier_ev": 1.748, "hole_barrier_ev": 3.588, "r2scan_gap_at_one_k_point_ev": 1.012}, "mean_of_all_stacks": {"electron_barrier_ev": 1.525, "hole_barrier_ev": 3.812, "percent_with_a_gap": 100.0}, "partly_crystallised": false, "strongest_bragg_peak_of_the_cations": 0.173, "mean_atom_of_the_channel_faces": {"bonds_to_insulator_anions": 2.062, "bonds_to_insulator_cations": 0.438, "bonds_along_the_face": 0.0, "share_with_under_four_bonds": 0.062}, "largest_force_left_ev_angstrom": 0.054, "quench_ps": 14.1, "structure_from_learned_potential": {"lattice_angstrom": [[12.272, 0.0, 0.0], [0.0, 12.272, 0.0], [0.0, 0.0, 34.067]], "sites_fractional": [["Ga", 0.0503, 0.0477, 0.44], ["Ga", 0.2245, 0.2872, 0.4575], ["Ga", 0.9645, 0.4781, 0.4503], ["Ga", 0.2743, 0.7676, 0.4441], ["Ga", 0.459, 0.9731, 0.434], ["Ga", 0.7837, 0.274, 0.4574], ["Ga", 0.4622, 0.459, 0.4575], ["Ga", 0.7471, 0.7582, 0.4552], ["Sb", 0.1131, 0.3855, 0.4031], ["Sb", 0.3621, 0.1462, 0.4077], ["Sb", 0.1293, 0.8762, 0.4025], ["Sb", 0.3843, 0.6152, 0.407], ["Sb", 0.6227, 0.3678, 0.4119], ["Sb", 0.8766, 0.1319, 0.4063], ["Sb", 0.6255, 0.872, 0.4046], ["Sb", 0.8606, 0.6256, 0.4077], ["Ga", 0.9994, 0.2507, 0.3594], ["Ga", 0.2551, 0.0061, 0.3599], ["Ga", 0.9938, 0.744, 0.3617], ["Ga", 0.2506, 0.5032, 0.3607], ["Ga", 0.5038, 0.248, 0.362], ["Ga", 0.7506, 0.002, 0.3611], ["Ga", 0.4996, 0.7465, 0.3601], ["Ga", 0.742, 0.4961, 0.3626], ["Sb", 0.125, 0.125, 0.3152], ["Sb", 0.375, 0.375, 0.3152], ["Sb", 0.125, 0.625, 0.3152], ["Sb", 0.375, 0.875, 0.3152], ["Sb", 0.625, 0.125, 0.3152], ["Sb", 0.875, 0.375, 0.3152], ["Sb", 0.625, 0.625, 0.3152], ["Sb", 0.875, 0.875, 0.3152], ["Ga", 0.0, 0.0, 0.2702], ["Ga", 0.25, 0.25, 0.2702], ["Ga", 0.0, 0.5, 0.2702], ["Ga", 0.25, 0.75, 0.2702], ["Ga", 0.5, 0.0, 0.2702], ["Ga", 0.75, 0.25, 0.2702], ["Ga", 0.5, 0.5, 0.2702], ["Ga", 0.75, 0.75, 0.2702], ["Sb", 0.125, 0.375, 0.2251], ["Sb", 0.375, 0.125, 0.2251], ["Sb", 0.125, 0.875, 0.2251], ["Sb", 0.375, 0.625, 0.2251], ["Sb", 0.625, 0.375, 0.2251], ["Sb", 0.875, 0.125, 0.2251], ["Sb", 0.625, 0.875, 0.2251], ["Sb", 0.875, 0.625, 0.2251], ["Ga", 0.0, 0.25, 0.1801], ["Ga", 0.25, 0.0, 0.1801], ["Ga", 0.0, 0.75, 0.1801], ["Ga", 0.25, 0.5, 0.1801], ["Ga", 0.5, 0.25, 0.1801], ["Ga", 0.75, 0.0, 0.1801], ["Ga", 0.5, 0.75, 0.1801], ["Ga", 0.75, 0.5, 0.1801], ["Sb", 0.125, 0.125, 0.1351], ["Sb", 0.375, 0.375, 0.1351], ["Sb", 0.125, 0.625, 0.1351], ["Sb", 0.375, 0.875, 0.1351], ["Sb", 0.625, 0.125, 0.1351], ["Sb", 0.875, 0.375, 0.1351], ["Sb", 0.625, 0.625, 0.1351], ["Sb", 0.875, 0.875, 0.1351], ["Ga", 0.9971, 0.0001, 0.0878], ["Ga", 0.2528, 0.2463, 0.0914], ["Ga", 0.0004, 0.4976, 0.0882], ["Ga", 0.2423, 0.7565, 0.0898], ["Ga", 0.5004, 1.0, 0.0881], ["Ga", 0.7546, 0.2459, 0.0893], ["Ga", 0.4974, 0.5026, 0.0901], ["Ga", 0.7558, 0.7428, 0.0913], ["Sb", 0.1447, 0.3836, 0.0481], ["Sb", 0.369, 0.1229, 0.0431], ["Sb", 0.1177, 0.8723, 0.0419], ["Sb", 0.3667, 0.6286, 0.0468], ["Sb", 0.6266, 0.3756, 0.0474], ["Sb", 0.8716, 0.1235, 0.0407], ["Sb", 0.6322, 0.864, 0.0472], ["Sb", 0.8586, 0.6129, 0.0404], ["Ga", 0.0389, 0.2376, 0.0088], ["Ga", 0.2215, 0.0198, 0.9966], ["Ga", 0.9606, 0.7632, 0.0007], ["Ga", 0.2811, 0.4959, 0.9934], ["Ga", 0.4773, 0.2798, 0.0054], ["Ga", 0.7663, 0.9634, 0.9977], ["Ga", 0.5165, 0.7225, 0.0037], ["Ga", 0.7018, 0.5124, 0.9932], ["Al", 0.4144, 0.8059, 0.7067], ["Al", 0.2111, 0.527, 0.7452], ["O", 0.2067, 0.2713, 0.8378], ["O", 0.3528, 0.5292, 0.7247], ["O", 0.7109, 0.697, 0.6797], ["O", 0.6956, 0.2986, 0.7175], ["O", 0.7241, 0.4696, 0.9424], ["Al", 0.55, 0.021, 0.706], ["O", 0.7827, 0.5597, 0.6189], ["O", 0.5569, 0.819, 0.8031], ["Al", 0.4741, 0.5711, 0.7467], ["Ti", 0.2861, 0.4066, 0.8246], ["O", 0.1602, 0.4953, 0.9616], ["O", 0.5893, 0.3926, 0.5888], ["O", 0.7639, 0.0152, 0.5749], ["Ti", 0.0052, 0.1405, 0.6705], ["O", 0.2691, 0.5167, 0.7938], ["Al", 0.4746, 0.5075, 0.9513], ["Al", 0.0611, 0.4082, 0.9387], ["O", 0.2979, 0.9469, 0.8682], ["Ti", 0.3286, 0.3716, 0.618], ["O", 0.8599, 0.9366, 0.8997], ["O", 0.0159, 0.2787, 0.9554], ["Ti", 0.7913, 0.8739, 0.5823], ["O", 0.0505, 0.7773, 0.4869], ["O", 0.328, 0.3995, 0.475], ["Al", 0.1152, 0.7337, 0.8702], ["Al", 0.2091, 0.9329, 0.6667], ["Ti", 0.8275, 0.664, 0.6508], ["O", 0.5631, 0.2782, 0.8759], ["O", 0.0865, 0.0054, 0.6817], ["O", 0.528, 0.4866, 0.7847], ["O", 0.3609, 0.5037, 0.6346], ["O", 0.0501, 0.9985, 0.9406], ["Al", 0.4543, 0.3769, 0.8731], ["Al", 0.1082, 0.4866, 0.5815], ["O", 0.0499, 0.6844, 0.5586], ["Ti", 0.2167, 0.9235, 0.8207], ["Al", 0.2733, 0.4063, 0.525], ["Al", 0.1066, 0.1443, 0.5115], ["O", 0.1022, 0.9015, 0.5917], ["Ti", 0.6065, 0.7729, 0.8468], ["O", 0.9506, 0.1441, 0.8947], ["O", 0.6701, 0.969, 0.9545], ["Al", 0.8203, 0.8816, 0.8018], ["O", 0.285, 0.1645, 0.7705], ["O", 0.8247, 0.2314, 0.8163], ["O", 0.1917, 0.5208, 0.5401], ["Ti", 0.5796, 0.3722, 0.7491], ["Al", 0.9306, 0.6222, 0.9142], ["Al", 0.23, 0.256, 0.8896], ["O", 0.3655, 0.7173, 0.6718], ["O", 0.377, 0.8782, 0.4651], ["O", 0.0294, 0.0172, 0.4946], ["Ti", 0.8474, 0.0689, 0.8704], ["Al", 0.8027, 0.3917, 0.7308], ["O", 0.5413, 0.8795, 0.7161], ["O", 0.8871, 0.7836, 0.6162], ["O", 0.889, 0.3711, 0.4774], ["O", 0.4124, 0.3265, 0.8226], ["O", 0.9956, 0.2128, 0.5345], ["O", 0.1885, 0.3635, 0.5969], ["O", 0.814, 0.2571, 0.5788], ["O", 0.1878, 0.5737, 0.693], ["O", 0.8169, 0.5817, 0.8151], ["Al", 0.1937, 0.9772, 0.9108], ["Al", 0.1704, 0.168, 0.8039], ["O", 0.256, 0.7225, 0.4977], ["Al", 0.24, 0.5188, 0.9118], ["O", 0.5314, 0.8763, 0.8797], ["Al", 0.7233, 0.1909, 0.682], ["O", 0.4425, 0.3007, 0.7405], ["O", 0.3133, 0.9198, 0.7044], ["O", 0.2992, 0.946, 0.7801], ["O", 0.6839, 0.7944, 0.5677], ["O", 0.4138, 0.4048, 0.9836], ["O", 0.1768, 0.131, 0.905], ["O", 0.2739, 0.9617, 0.9523], ["O", 0.53, 0.4729, 0.9051], ["Al", 0.059, 0.3052, 0.7409], ["O", 0.5697, 0.5922, 0.9785], ["O", 0.7517, 0.8042, 0.8409], ["Ti", 0.6966, 0.2606, 0.839], ["O", 0.3468, 0.5641, 0.9448], ["Al", 0.3298, 0.5826, 0.6763], ["Ti", 0.5475, 0.9227, 0.9345], ["Al", 0.6908, 0.5882, 0.7124], ["O", 0.9765, 0.6938, 0.8708], ["O", 0.6478, 0.2239, 0.6428], ["O", 0.1219, 0.8097, 0.6657], ["O", 0.5916, 0.1773, 0.5642], ["O", 0.1465, 0.7826, 0.8206], ["O", 0.8791, 0.9119, 0.692], ["O", 0.5958, 0.2475, 0.7937], ["O", 0.4744, 0.7643, 0.5356], ["Al", 0.7978, 0.9839, 0.7246], ["O", 0.0998, 0.5788, 0.6202], ["O", 0.7683, 0.2166, 0.507], ["O", 0.0426, 0.5563, 0.4852], ["O", 0.6685, 0.6993, 0.4927], ["O", 0.8044, 0.5091, 0.7039], ["O", 0.7123, 0.1409, 0.8718], ["Al", 0.2065, 0.9914, 0.5811], ["O", 0.7948, 0.6293, 0.8926], ["O", 0.6866, 0.0628, 0.7052], ["Ti", 0.4582, 0.1832, 0.7901], ["O", 0.0605, 0.8374, 0.7416], ["O", 0.1086, 0.8629, 0.8938], ["O", 0.4875, 0.0458, 0.6625], ["Ti", 0.8747, 0.3397, 0.5393], ["O", 0.1828, 0.3776, 0.7444], ["O", 0.7194, 0.4259, 0.7724], ["Al", 0.0077, 0.8015, 0.5841], ["O", 0.4151, 0.2352, 0.6202], ["O", 0.7081, 0.4157, 0.8542], ["O", 0.1289, 0.1356, 0.9855], ["O", 0.3086, 0.137, 0.6972], ["O", 0.0375, 0.1826, 0.62], ["O", 0.8764, 0.0793, 0.7491], ["O", 0.8656, 0.1734, 0.6745], ["O", 0.7874, 0.4512, 0.5467], ["O", 0.136, 0.0408, 0.8226], ["Al", 0.3283, 0.0384, 0.7393], ["O", 0.5229, 0.4816, 0.5034], ["Ti", 0.7307, 0.1549, 0.5558], ["O", 0.9156, 0.7704, 0.8009], ["O", 0.4942, 0.8157, 0.9619], ["O", 0.0963, 0.6088, 0.7617], ["O", 0.735, 0.8864, 0.7595], ["O", 0.5721, 0.5016, 0.7139], ["Ti", 0.0522, 0.7383, 0.7782], ["Ti", 0.2992, 0.2799, 0.7182], ["Al", 0.8531, 0.6928, 0.8441], ["Al", 0.606, 0.7048, 0.5378], ["Ti", 0.6843, 0.5475, 0.8025], ["O", 0.1823, 0.6254, 0.8877], ["Ti", 0.6876, 0.513, 0.894], ["O", 0.0028, 0.3929, 0.5687], ["O", 0.3003, 0.9262, 0.5492], ["O", 0.8421, 0.8714, 0.4673], ["O", 0.1672, 0.3775, 0.9044], ["Al", 0.5612, 0.255, 0.6063], ["O", 0.5952, 0.5829, 0.5656], ["O", 0.9754, 0.7285, 0.9468], ["Ti", 0.9682, 0.8837, 0.9271], ["O", 0.3726, 0.2674, 0.9026], ["O", 0.4717, 0.7132, 0.7434], ["O", 0.5443, 0.2235, 0.9611], ["O", 0.957, 0.6597, 0.68], ["O", 0.294, 0.3367, 0.6722], ["Ti", 0.0819, 0.2495, 0.5774], ["O", 0.455, 0.0892, 0.8308], ["Al", 0.4356, 0.9858, 0.8654], ["O", 0.2697, 0.0181, 0.6286], ["Al", 0.5095, 0.4664, 0.553], ["Al", 0.7003, 0.494, 0.5847], ["O", 0.9587, 0.4924, 0.9257], ["O", 0.1681, 0.1168, 0.5584], ["O", 0.9173, 0.3213, 0.7461], ["O", 0.6134, 0.6221, 0.8493], ["O", 0.4714, 0.0761, 0.7481], ["Al", 0.9061, 0.1904, 0.7767], ["O", 0.3789, 0.4063, 0.5615], ["O", 0.9116, 0.8589, 0.5485], ["O", 0.8668, 0.0003, 0.8239], ["Ti", 0.1144, 0.6521, 0.5132], ["Ti", 0.5019, 0.1936, 0.9137], ["Al", 0.6051, 0.7952, 0.7539], ["O", 0.1916, 0.2892, 0.5133], ["O", 0.3336, 0.4632, 0.8713], ["Ti", 0.3567, 0.8267, 0.5183], ["Al", 0.0143, 0.8826, 0.6956], ["O", 0.6696, 0.6556, 0.7596], ["O", 0.1493, 0.1478, 0.4611], ["O", 0.0849, 0.2341, 0.6982], ["Ti", 0.9584, 0.8825, 0.4977], ["O", 0.0519, 0.212, 0.7809], ["Ti", 0.0938, 0.6551, 0.6642], ["Al", 0.0514, 0.1451, 0.9336], ["O", 0.4692, 0.045, 0.9123], ["O", 0.8853, 0.8855, 0.9797], ["Al", 0.3732, 0.1124, 0.6489]]}, "structure_after_r2scan": {"lattice_angstrom": [[12.272, 0.0, 0.0], [0.0, 12.272, 0.0], [0.0, 0.0, 34.067]], "sites_fractional": [["Ga", 0.0473, 0.0477, 0.4417], ["Ga", 0.2144, 0.2816, 0.4671], ["Ga", 0.97, 0.4721, 0.4457], ["Ga", 0.2776, 0.7709, 0.4416], ["Ga", 0.461, 0.9729, 0.4333], ["Ga", 0.7871, 0.2733, 0.4571], ["Ga", 0.4593, 0.4593, 0.457], ["Ga", 0.7421, 0.7492, 0.4534], ["Sb", 0.118, 0.3702, 0.4043], ["Sb", 0.3605, 0.1446, 0.4097], ["Sb", 0.1302, 0.8809, 0.4027], ["Sb", 0.381, 0.6132, 0.406], ["Sb", 0.6215, 0.3669, 0.4134], ["Sb", 0.8763, 0.131, 0.4063], ["Sb", 0.6246, 0.8694, 0.4038], ["Sb", 0.8625, 0.6232, 0.4071], ["Ga", 0.9985, 0.2477, 0.3587], ["Ga", 0.2565, 0.0074, 0.3597], ["Ga", 0.995, 0.7451, 0.3618], ["Ga", 0.2467, 0.4984, 0.3609], ["Ga", 0.5021, 0.2467, 0.3626], ["Ga", 0.7501, 0.0007, 0.3608], ["Ga", 0.4976, 0.7445, 0.3594], ["Ga", 0.7412, 0.495, 0.3626], ["Sb", 0.125, 0.125, 0.3152], ["Sb", 0.375, 0.375, 0.3152], ["Sb", 0.125, 0.625, 0.3152], ["Sb", 0.375, 0.875, 0.3152], ["Sb", 0.625, 0.125, 0.3152], ["Sb", 0.875, 0.375, 0.3152], ["Sb", 0.625, 0.625, 0.3152], ["Sb", 0.875, 0.875, 0.3152], ["Ga", 0.0, 0.0, 0.2702], ["Ga", 0.25, 0.25, 0.2702], ["Ga", 0.0, 0.5, 0.2702], ["Ga", 0.25, 0.75, 0.2702], ["Ga", 0.5, 0.0, 0.2702], ["Ga", 0.75, 0.25, 0.2702], ["Ga", 0.5, 0.5, 0.2702], ["Ga", 0.75, 0.75, 0.2702], ["Sb", 0.125, 0.375, 0.2251], ["Sb", 0.375, 0.125, 0.2251], ["Sb", 0.125, 0.875, 0.2251], ["Sb", 0.375, 0.625, 0.2251], ["Sb", 0.625, 0.375, 0.2251], ["Sb", 0.875, 0.125, 0.2251], ["Sb", 0.625, 0.875, 0.2251], ["Sb", 0.875, 0.625, 0.2251], ["Ga", 0.0, 0.25, 0.1801], ["Ga", 0.25, 0.0, 0.1801], ["Ga", 0.0, 0.75, 0.1801], ["Ga", 0.25, 0.5, 0.1801], ["Ga", 0.5, 0.25, 0.1801], ["Ga", 0.75, 0.0, 0.1801], ["Ga", 0.5, 0.75, 0.1801], ["Ga", 0.75, 0.5, 0.1801], ["Sb", 0.125, 0.125, 0.1351], ["Sb", 0.375, 0.375, 0.1351], ["Sb", 0.125, 0.625, 0.1351], ["Sb", 0.375, 0.875, 0.1351], ["Sb", 0.625, 0.125, 0.1351], ["Sb", 0.875, 0.375, 0.1351], ["Sb", 0.625, 0.625, 0.1351], ["Sb", 0.875, 0.875, 0.1351], ["Ga", 0.9957, 0.0019, 0.0876], ["Ga", 0.2518, 0.2482, 0.0912], ["Ga", 0.0004, 0.4989, 0.0885], ["Ga", 0.2412, 0.7582, 0.0897], ["Ga", 0.4996, 0.0019, 0.0882], ["Ga", 0.7539, 0.2474, 0.0891], ["Ga", 0.4966, 0.5049, 0.0902], ["Ga", 0.7551, 0.7436, 0.0911], ["Sb", 0.1468, 0.3894, 0.0475], ["Sb", 0.3717, 0.1282, 0.0424], ["Sb", 0.1196, 0.8779, 0.0412], ["Sb", 0.3685, 0.6328, 0.0464], ["Sb", 0.6287, 0.3814, 0.0471], ["Sb", 0.8736, 0.1289, 0.0397], ["Sb", 0.6331, 0.8681, 0.0471], ["Sb", 0.861, 0.6166, 0.0395], ["Ga", 0.0406, 0.2447, 0.0086], ["Ga", 0.2241, 0.0274, 0.9966], ["Ga", 0.9638, 0.7697, 0.001], ["Ga", 0.2836, 0.5028, 0.9927], ["Ga", 0.4798, 0.2869, 0.0054], ["Ga", 0.7672, 0.9697, 0.9981], ["Ga", 0.5182, 0.7289, 0.0037], ["Ga", 0.7043, 0.5196, 0.9931], ["Al", 0.42, 0.8201, 0.7068], ["Al", 0.2167, 0.5407, 0.7432], ["O", 0.2119, 0.2811, 0.8367], ["O", 0.357, 0.5474, 0.7243], ["O", 0.7159, 0.7009, 0.6759], ["O", 0.7042, 0.3111, 0.7159], ["O", 0.7276, 0.48, 0.9414], ["Al", 0.5555, 0.0343, 0.7039], ["O", 0.7931, 0.5448, 0.6199], ["O", 0.5616, 0.8317, 0.8028], ["Al", 0.4797, 0.5847, 0.7462], ["Ti", 0.2891, 0.4183, 0.8239], ["O", 0.1631, 0.504, 0.9606], ["O", 0.5957, 0.3893, 0.5866], ["O", 0.7908, 0.0085, 0.574], ["Ti", 0.0208, 0.1649, 0.6639], ["O", 0.2681, 0.5278, 0.7931], ["Al", 0.4777, 0.5147, 0.951], ["Al", 0.0648, 0.4171, 0.9375], ["O", 0.303, 0.9592, 0.8677], ["Ti", 0.3298, 0.3908, 0.6179], ["O", 0.8637, 0.9476, 0.901], ["O", 0.0212, 0.2881, 0.9549], ["Ti", 0.8076, 0.8636, 0.5838], ["O", 0.0471, 0.7653, 0.4829], ["O", 0.3279, 0.3911, 0.4761], ["Al", 0.1194, 0.7451, 0.8704], ["Al", 0.2144, 0.946, 0.6691], ["Ti", 0.8355, 0.6489, 0.6529], ["O", 0.5685, 0.2884, 0.8744], ["O", 0.0916, 0.0269, 0.6799], ["O", 0.5341, 0.4981, 0.7834], ["O", 0.3736, 0.5193, 0.6346], ["O", 0.0541, 0.0082, 0.9411], ["Al", 0.4593, 0.3873, 0.872], ["Al", 0.1038, 0.5249, 0.5767], ["O", 0.0347, 0.6427, 0.5499], ["Ti", 0.2228, 0.9373, 0.8203], ["Al", 0.2873, 0.4223, 0.5262], ["Al", 0.0831, 0.1099, 0.5176], ["O", 0.1162, 0.86, 0.5887], ["Ti", 0.6104, 0.7847, 0.8466], ["O", 0.9591, 0.1543, 0.8941], ["O", 0.6689, 0.9765, 0.9549], ["Al", 0.8255, 0.8939, 0.802], ["O", 0.2893, 0.1763, 0.7689], ["O", 0.8286, 0.2526, 0.8132], ["O", 0.2064, 0.537, 0.5382], ["Ti", 0.585, 0.3837, 0.747], ["Al", 0.9342, 0.632, 0.9138], ["Al", 0.2342, 0.2654, 0.8886], ["O", 0.3655, 0.7338, 0.6723], ["O", 0.3812, 0.877, 0.464], ["O", 0.0073, 0.0046, 0.4943], ["Ti", 0.8555, 0.0773, 0.8712], ["Al", 0.809, 0.4055, 0.7288], ["O", 0.5477, 0.8929, 0.7156], ["O", 0.8954, 0.7628, 0.6172], ["O", 0.8927, 0.3719, 0.4762], ["O", 0.4166, 0.3384, 0.8212], ["O", 0.0034, 0.2202, 0.5344], ["O", 0.1891, 0.4065, 0.5994], ["O", 0.8227, 0.2562, 0.5786], ["O", 0.1926, 0.578, 0.6884], ["O", 0.8217, 0.5952, 0.8139], ["Al", 0.1988, 0.9864, 0.9108], ["Al", 0.1749, 0.1801, 0.8022], ["O", 0.2592, 0.7216, 0.4945], ["Al", 0.2437, 0.5287, 0.9112], ["O", 0.5352, 0.8872, 0.8793], ["Al", 0.7346, 0.2022, 0.6803], ["O", 0.4479, 0.3135, 0.7396], ["O", 0.3187, 0.933, 0.7061], ["O", 0.31, 0.9603, 0.7811], ["O", 0.6948, 0.7937, 0.568], ["O", 0.4161, 0.4112, 0.9828], ["O", 0.1828, 0.1402, 0.9048], ["O", 0.2792, 0.9713, 0.9521], ["O", 0.534, 0.4823, 0.9045], ["Al", 0.0659, 0.318, 0.7387], ["O", 0.5727, 0.5986, 0.9784], ["O", 0.7563, 0.8159, 0.8406], ["Ti", 0.703, 0.2736, 0.8382], ["O", 0.3503, 0.5714, 0.9441], ["Al", 0.3354, 0.5975, 0.6753], ["Ti", 0.5462, 0.9313, 0.9349], ["Al", 0.6926, 0.6016, 0.7118], ["O", 0.9806, 0.7045, 0.8705], ["O", 0.6488, 0.2336, 0.6437], ["O", 0.1241, 0.8283, 0.6731], ["O", 0.6053, 0.1681, 0.5666], ["O", 0.1517, 0.7957, 0.8212], ["O", 0.8832, 0.9217, 0.6937], ["O", 0.6019, 0.2606, 0.7924], ["O", 0.485, 0.7564, 0.5328], ["Al", 0.8008, 0.9968, 0.7248], ["O", 0.0925, 0.6321, 0.6157], ["O", 0.7777, 0.2172, 0.5079], ["O", 0.0782, 0.5433, 0.473], ["O", 0.6804, 0.6864, 0.4938], ["O", 0.8078, 0.524, 0.7018], ["O", 0.7238, 0.1547, 0.8704], ["Al", 0.2094, 0.9656, 0.5807], ["O", 0.7986, 0.6403, 0.8918], ["O", 0.6932, 0.0747, 0.703], ["Ti", 0.465, 0.1975, 0.7894], ["O", 0.0657, 0.874, 0.7468], ["O", 0.1134, 0.8723, 0.8948], ["O", 0.489, 0.053, 0.6608], ["Ti", 0.8761, 0.3393, 0.537], ["O", 0.1883, 0.3918, 0.743], ["O", 0.7256, 0.4412, 0.7698], ["Al", 0.0208, 0.7548, 0.5851], ["O", 0.4148, 0.2412, 0.6183], ["O", 0.7102, 0.4312, 0.8521], ["O", 0.1329, 0.1447, 0.9853], ["O", 0.3131, 0.1472, 0.6952], ["O", 0.0675, 0.2124, 0.6162], ["O", 0.8754, 0.0948, 0.7491], ["O", 0.8781, 0.1888, 0.6705], ["O", 0.7896, 0.4497, 0.545], ["O", 0.1414, 0.0541, 0.822], ["Al", 0.3361, 0.0523, 0.7393], ["O", 0.5076, 0.494, 0.5042], ["Ti", 0.7444, 0.1488, 0.5568], ["O", 0.9211, 0.7828, 0.8006], ["O", 0.496, 0.8205, 0.9609], ["O", 0.1115, 0.6386, 0.7565], ["O", 0.7391, 0.8998, 0.76], ["O", 0.5753, 0.5142, 0.7126], ["Ti", 0.0593, 0.7606, 0.778], ["Ti", 0.3034, 0.2896, 0.7168], ["Al", 0.8574, 0.705, 0.8438], ["Al", 0.617, 0.7022, 0.5381], ["Ti", 0.6897, 0.5568, 0.8026], ["O", 0.1868, 0.6352, 0.8866], ["Ti", 0.6907, 0.5245, 0.8937], ["O", 0.0099, 0.41, 0.5642], ["O", 0.3139, 0.9101, 0.5508], ["O", 0.8352, 0.8614, 0.468], ["O", 0.1713, 0.3872, 0.9031], ["Al", 0.5632, 0.2542, 0.6057], ["O", 0.606, 0.582, 0.5668], ["O", 0.9786, 0.7362, 0.9469], ["Ti", 0.9716, 0.8933, 0.9287], ["O", 0.377, 0.2787, 0.901], ["O", 0.4771, 0.7269, 0.743], ["O", 0.5473, 0.234, 0.9601], ["O", 0.9663, 0.6589, 0.6837], ["O", 0.3044, 0.3513, 0.672], ["Ti", 0.0971, 0.2841, 0.5703], ["O", 0.4613, 0.1014, 0.8297], ["Al", 0.4413, 0.9976, 0.8643], ["O", 0.2721, 0.0142, 0.6277], ["Al", 0.5162, 0.4717, 0.5535], ["Al", 0.7075, 0.4885, 0.5848], ["O", 0.9628, 0.5012, 0.9236], ["O", 0.1623, 0.0824, 0.5571], ["O", 0.9248, 0.3367, 0.7434], ["O", 0.6175, 0.6342, 0.8482], ["O", 0.4786, 0.0908, 0.7465], ["Al", 0.9109, 0.2069, 0.7747], ["O", 0.3863, 0.4153, 0.5638], ["O", 0.9216, 0.83, 0.5495], ["O", 0.8736, 0.0115, 0.8243], ["Ti", 0.1215, 0.6439, 0.5052], ["Ti", 0.5059, 0.2046, 0.9127], ["Al", 0.61, 0.8086, 0.7538], ["O", 0.2009, 0.3048, 0.5249], ["O", 0.3387, 0.4742, 0.8702], ["Ti", 0.3657, 0.8182, 0.5168], ["Al", 0.0196, 0.9105, 0.6992], ["O", 0.6737, 0.6688, 0.7583], ["O", 0.1399, 0.145, 0.4705], ["O", 0.0976, 0.2505, 0.696], ["Ti", 0.9505, 0.8637, 0.4981], ["O", 0.0572, 0.2243, 0.7785], ["Ti", 0.0985, 0.6765, 0.667], ["Al", 0.0583, 0.1547, 0.9338], ["O", 0.4733, 0.0568, 0.9111], ["O", 0.887, 0.8922, 0.9799], ["Al", 0.3743, 0.1181, 0.6462]]}, "definitions": "The barrier for holes is the channel's valence edge less the insulator's, and that for electrons is the insulator's conduction edge less the channel's. By our own rule, the glass's valence edge passes over one filled level for every 20 anions, which in oxides usually puts it 0.2 to 0.7 eV under the highest, and with nitrogen can put it further. Its conduction edge passes over up to as many empty levels that are spread over fewer than ten atoms.", "run_times": ["r²SCAN and HSE06 on the channel's crystal in our DFT code (8 atoms): 64 s on 16 vCPUs (AMD EPYC).", "melt, quench and vibrations of the glass with PET-MAD, 6 runs (116 atoms): 2,642 to 3,675 s each on 4 vCPUs (AMD EPYC).", "r²SCAN relaxation of the glass in our DFT code, 6 runs (116 atoms): 158 to 396 s each on 16 vCPUs (AMD EPYC, Intel Xeon).", "levels of the glass in our DFT code, once with HSE06 and twice with dielectric-dependent PBE0, 6 runs (116 atoms): 231 to 496 s each on 16 vCPUs (AMD EPYC, Intel Xeon).", "melt and quench of the insulator on the channel with PET-MAD, 10 runs (270 atoms): 803 to 1,779 s each on 16 vCPUs (AMD EPYC, Intel Xeon).", "r²SCAN relaxation of the stack in our DFT code, 10 runs (270 atoms): 273 to 785 s each on 16 vCPUs (AMD EPYC, Intel Xeon)."]}